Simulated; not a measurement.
{"fragment": "PF3", "formula": "PF3", "covered_by": "O*, 12 in the cell, or 7.5 a nm²", "face": "Ru(0001)", "about": "Part of a network of reactions for the thermal atomic layer deposition of Ru on itself. The slab was cut from the crystal at rev-vdW-DF2's lattice (a = 2.711, c = 4.276 Å), and is 6.4 Å thick, with its lowest 50% of atoms held. In rev-vdW-DF2's tests of this slab with Cl, CO and an adatom, a finer k-mesh than the energies' moved an energy of adsorption by up to 0.01 eV (0.5%), a wider cell (where the site was the same) by 0.01 eV (0.6%), and more held layers by 0.07 eV (3.3%), where the percentages are of those energies' mean size.", "method": "Plane-wave PAW DFT in our DFT code. rev-vdW-DF2 made the structures and vibrations, from starts that learned potentials proposed, and r²SCAN+rVV10, optB88-vdW and RPBE are single points on those structures. optB88-vdW is close kin to rev-vdW-DF2, so their agreement shows little. RPBE has no dispersion, so it binds large fragments too weakly, to the slab and to each other. A star marks what is adsorbed. Energies are electronic, with no zero-point energy unless they say so. PET-MAD ran with D3 dispersion. The slab is Ru100, with its lowest 50 atoms held, in a cell of 1.59 nm² by 22.5 Å, with a dipole correction. Its k-mesh is 2×2 shifted for structures and 3×3 shifted for energies, which are extrapolated from a Gaussian smearing of 0.2 eV. Each energy had a search for lower electronic states. rev-vdW-DF2's also tested for a magnet, and the other methods have spin only where it found one. In a bond or a structure the slab's atoms are marked (s) and the layer's (l), and z is from the slab's highest atom under the layer alone. Atoms count as bonded within 1.22 times the sum of their covalent radii plus 0.1 Å, and hollows of different stacking aren't told apart. Wavenumbers are with the slab held still, so by the reduced mass the stretch of a bond to one of its atoms is too low, by up to about half where that atom is much the lighter. The layer is held still too, so the stretch of a heavy atom's bond to one of its light atoms can be several times too low. The layer's copies are spectators, and whatever the equation names is added to them. Every structure has that same count, which stay whole on the slab but are arranged anew, and its energy is taken against the layer alone, as its own search arranged it, which needn't be the lowest way. What is added can squeeze the spectators into the rest of a small cell, which can cost more than on a wide face at this coverage. Only a metal atom that is added, bare or in a complex, may bond to spectators, and not if one of its ligands is their like. Any other bond to one counts as another species, and so as another step. Whether such a layer would form, or last at a process's temperature, isn't tested here.", "the_layer_alone_in_rev-vdW-DF2": {"copies_by_their_bonds": {"O to 3 Ru": 12}}, "known_errors": ["Against 9 binding energies of H, O and small molecules on Ru, Rh and Ir, derived from measurements, the mean absolute error was 0.33 eV (29% of the mean size) in rev-vdW-DF2, 0.49 (43%) in r²SCAN+rVV10, 0.33 (29%) in optB88-vdW and 0.29 (25%) in RPBE. In rev-vdW-DF2, all of them were too strong. RPBE's error is mostly that of NH₃ and two alkanes, which it binds too weakly or not at all. In rev-vdW-DF2, 7 differences between them of over 0.2 eV (0.61 on average) were 25% off, and 100% had the right sign. So rev-vdW-DF2 missed our pass mark (0.2 eV and 25%, with differences under 50% off and 85% right in sign). Trends between faces are barely tested. No measured case had a halogen, a precursor or a large ligand, or was on Mo or a compound.", "That check is of clean faces. Among spectators only two values were checked, water's binding among O on Ru and CO's barrier to burning among O on Rh (with 0.44 of a layer, against the measured 0.5), and the mean absolute error was 0.18 eV (20% of the mean size) in rev-vdW-DF2, 0.33 (37%) in r²SCAN+rVV10, 0.18 (21%) in optB88-vdW and 0.27 (30%) in RPBE. These are too few for a pass.", "A lower arrangement may exist. A fragment that is no step's reactant has seldom had such a start.", "Of 161 random states and tops on covered faces, a search twice as long from another seed found one lower by over 0.1 eV for 29 (18%), by 1.12 eV at most, and only a higher one for 25. It found one for 1 of the 2 that had none.", "In 14 random cases with no spin in the narrower cells, VASP's r²SCAN+rVV10 gave the saddles' heights over their two ends within 0.008 eV of this program's on average (1.0% of their mean size), and 0.04 eV at worst."], "search": "The learned potential PET-MAD relaxed 56 starts, and then 32 changes to the lowest. Some were set aside, as it broke up (7 starts). Another learned potential relaxed the lowest again. DFT relaxed 4 of the proposed structures.", "reaction": "PF3(g) → PF3*", "its_energy_eV": {"covered": {"rev-vdW-DF2": -1.62, "r²SCAN+rVV10": -2.03, "optB88-vdW": -1.62, "RPBE": -0.85, "range": "1.18 eV, 77% of their mean size (0.41 eV without RPBE)", "signs": "agree"}, "clean": {"rev-vdW-DF2": -1.81, "r²SCAN+rVV10": -2.24, "optB88-vdW": -1.8, "RPBE": -1.21}}, "rise_from_the_clean_face_eV": {"rev-vdW-DF2": 0.19, "r²SCAN+rVV10": 0.21, "optB88-vdW": 0.18, "RPBE": 0.36, "range": "0.18 eV, 77% of their mean size (0.03 eV without RPBE)", "signs": "agree"}, "in_rev-vdW-DF2": {"bonded": "P to 1 Ru", "bonded_on_the_clean_face": "P to 1 Ru", "bonds_to_the_slab_Å": {"P2–Ru(s)": [2.26]}, "own_bonds_Å": {"F1–P2": 1.57, "P2–F3": 1.57, "P2–F4": 1.57}, "bader_charge_e": 0.07, "bader_charges_e": {"F1": -0.79, "P2": 2.43, "F3": -0.79, "F4": -0.79}, "work_function_eV": {"the_layer_alone": 6.06, "with_it": 6.04}, "wavenumbers_cm-1": "38 53 55 183 185 186 352 353 481 820 846 847", "to_the_nearest_spectators_Å": ["P2–O(l) 3.21", "P2–O(l) 3.25", "P2–O(l) 3.35"], "structure_Å": "F1 0.00 0.00 2.97; P2 -1.20 -0.67 2.20; F3 -1.22 -2.04 2.96; F4 -2.38 0.04 2.96; Ru(s) -1.18 -0.65 -0.05; O(l) 1.46 -2.15 1.17; O(l) -1.23 2.41 1.15; O(l) -3.95 -2.25 1.15"}, "notes": ["Some of the clean face's values are from a cell of another width."], "run_times": ["a search for a fragment's layers with the learned potential PET-MAD (137 atoms): 3,325 s on 16 vCPUs (AMD EPYC).", "anneals by molecular dynamics, and relaxations with a learned potential, and not DFT (112 atoms): 113 s on one shared H100.", "relaxations with a learned potential, and not DFT, 2 runs (112 to 116 atoms): 1 s each on one shared H100.", "rev-vdW-DF2 relaxation of a slab in our DFT code, 8 runs (112 to 116 atoms): 83 to 391 s each on 16 vCPUs (AMD EPYC, Intel Xeon).", "rev-vdW-DF2 single point on a slab in our DFT code, with a search for lower electronic states, 3 runs (112 to 116 atoms): 122 to 772 s each on 16 vCPUs (AMD EPYC, Intel Xeon).", "a search for a fragment's poses with the learned potential PET-MAD (104 atoms): 638 s on 16 vCPUs (AMD EPYC).", "a search for a fragment's poses among spectators with the learned potential PET-MAD (116 atoms): 270 s on 16 vCPUs (AMD EPYC).", "r²SCAN+rVV10 single point on a slab in our DFT code, with a search for lower electronic states, 2 runs (112 to 116 atoms): 352 to 369 s each on 16 vCPUs (AMD EPYC, Intel Xeon).", "optB88-vdW single point on a slab in our DFT code, with a search for lower electronic states, 2 runs (112 to 116 atoms): 97 to 116 s each on 16 vCPUs (AMD EPYC).", "RPBE single point on a slab in our DFT code, with a search for lower electronic states, 2 runs (112 to 116 atoms): 90 to 322 s each on 16 vCPUs (AMD EPYC, Intel Xeon).", "rev-vdW-DF2 force constants of an adsorbate by finite differences in our DFT code (116 atoms): 1,078 s on 16 vCPUs (Intel Xeon)."]}